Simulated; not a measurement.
{"formula": "Sr6CaZr(BO3)6", "space_group": "R-3", "property": "point defect", "of": {"defect": "F on O's site", "site": ["O", "18f", 0.006, 0.264, 0.1906]}, "method": {"name": "r²SCAN supercell at one k-point, searched from several starting structures in PBEsol, corrected for its size, and set against HSE06's band edges", "program": "VASP 6.6.1, with our DFT code for the band edges and the permittivity, and pydefect 0.10.1 for the correction"}, "notes": ["The remaining notes are on the crystal's structure and ground state.", "The gap in r²SCAN is typically 20 to 30% too narrow, by our tests."], "caution": "Some of these results are doubtful; see the notes after them.", "values": {"host_band_gap_eV": 6.08, "stable_charges": [1], "further_charges_may_be_stable": true, "transition_levels": [], "formation_energy_with_fermi_level_at_valence_band_top_eV": {"+1": -2.56}, "formation_energy_with_fermi_level_in_mid_gap_eV": 0.48, "growth_for_these_energies": {"favours_the_defect": "most", "chemical_potentials_from_elements_at_0_K_eV": {"F": -5.11, "O": -4.34}, "in_equilibrium_with": ["solid SrCaB₂O₅ (structure by analogy)", "solid SrZr(BO₃)₂ from OQMD", "solid ZrB₂ from the Materials Project", "solid SrF₂ from the Materials Project", "solid Sr₃B₆O₁₁F₂ from the Materials Project"]}}, "structure": {"cell": {"a": 12.298, "c": 9.349}, "sites": [["Sr", "18f", 0.0365, 0.4664, 0.3133], ["Ca", "3a", 0, 0, 0], ["Zr", "3b", 0, 0, 0.5], ["B", "18f", 0.0598, 0.1968, 0.2371], ["O", "18f", 0.006, 0.264, 0.1906], ["O", "18f", 0.0353, 0.8673, 0.1531], ["O", "18f", 0.0449, 0.1601, 0.3819]], "relaxed_in": "r²SCAN", "starting_structure": "a calculated one from the Materials Cloud three-dimensional crystals database, as copied in the data set Massive Atomic Diversity"}, "ground_state": {"method": "r²SCAN", "program": "our DFT code", "energy_above_hull_meV_per_atom": 0, "magnetic_order": "none"}, "notes_on_the_results": {"notes": ["Charges from +1 to −3 were calculated, in a supercell of 128 atoms whose images lie 12.3 Å apart. There, at one mean-value k-point, away from Γ, VASP relaxed 19 defect structures with PBEsol, and then, with r²SCAN, the best at each charge that the defect held. A relaxation stops, often at its first step in the second functional, once it is predicted to gain under 4 meV more in the first or 8 meV in the second, and that gain is counted. One that runs out of steps may have up to 50 meV left. The size correction (after Kumagai and Oba) uses a static permittivity of 11.7 to 12.0 by axis. Of three sites it is on the one that is lowest at a charge of +1, by 0.04 and 0.51 eV in PBEsol. Its other charges were started only there, and on another site its levels may differ.", "Aligned by the mean electrostatic potential, HSE06's valence-band top lies 0.84 eV below r²SCAN's, and its conduction-band bottom 0.39 eV above r²SCAN's, whose gap is 4.85 eV with the supercell's settings. Unless it is said below, a deep level stays put while those edges move, so its depth changes by that edge's shift.", "At a charge of +1, it has 1 B at 1.46 Å, where O had 1 B at 1.36 Å. At a charge of −1, it has 3 Sr at 2.38 to 2.59 Å, 1 B at 2.52 Å and 3 O at 2.68 to 2.81 Å, where O had 1 B at 1.36 Å, 2 O at 2.39 Å and 3 Sr at 2.52 to 2.79 Å, and lies 0.4 Å off the site, and one B atom has moved 0.9 Å away from the defect's site. At a charge of −2, with one unpaired electron and 64% of the atoms' spin on one Zr, it has 3 Sr at 2.33 to 2.52 Å and 3 O at 2.76 Å, where O had 1 B at 1.36 Å, 2 O at 2.39 Å and 2 Sr at 2.52 to 2.59 Å (of which 1 B is now 2.98 Å away), and lies 0.6 Å off the site, and one B atom has moved 1.1 Å away from the defect's site.", "At a charge of −3 it or the atoms near it can rearrange, but the best such structure that was found misses being stable by 0.30 eV where it comes nearest: it has 4 Sr at 2.34 to 2.83 Å and 3 O at 2.74 to 2.83 Å, where O had 1 B at 1.36 Å, 2 O at 2.39 Å and 3 Sr at 2.52 to 2.79 Å (of which 1 B is now 2.89 Å away), and lies 0.4 Å off the site, and one B atom has moved 1.2 Å away from the defect's site.", "The following capture's numbers are only for information, and aren't settled, since the energy of one of its two charges isn't. At a charge of −1 the defect can capture a hole from the valence-band top, which frees 4.38 eV. The atoms then move, by 5.0 amu^½ Å in mass-weighted distance, and give 1.73 eV to phonons, so the emission peaks at 2.64 eV. Of that relaxation, 0.36 eV is the correction for the cell's size, mostly for the ions' polarisation beyond it. The motion and its forces are only those within the cell. By the forces that set off that motion, the phonons' mean energy is 84 meV, and so the Huang–Rhys factor is 21. That makes the band 0.90 eV wide at half its height in the cold, and 0.94 eV at 300 K. The two states' parabolas cross 1.0 eV up, which is the classical barrier to capture without light. Any error in HSE06's gap passes into these energies. This capture is at the level (0/−1), 4.38 eV above the valence-band top and 1.71 eV below the conduction-band bottom. That isn't among the levels above, since the state at a charge of 0 misses being stable by 0.43 eV where it comes nearest. In that state, with one unpaired electron and 53% of the atoms' spin on one Zr, it has 1 B at 1.54 Å, where O had 1 B at 1.36 Å, and lies 0.4 Å off the site.", "At a charge of −1, but for the move of the conduction-band bottom to HSE06's, electrons are bound hardly more deeply than in the perfect crystal, if at all, and may lie on the host. So that charge isn't counted. A charge more negative than −1 would be unusual for this defect, and isn't counted. Its last electrons may be trapped on the host's atoms beside it. Whether a charge more negative than +1 is stable isn't known, since that turns on an energy that this method can't give.", "These numbers aren't settled, and are only for information. With the Fermi level at the valence-band top, the formation energy came out at 2.67 eV at a charge of 0, 7.05 eV at −1, 12.61 eV at −2 and 18.98 eV at −3. Counted from the valence-band top, the runs put the level (+1/−1) at 4.80 eV and the level (−1/−2) at 5.56 eV.", "F₂ and O₂ are taken as no richer than at 1000 K and 1 bar, and all else is at 0 K. With the Fermi level less than 2.56 eV above the valence-band top its energy is below zero, so it would form until it had pushed the Fermi level back.", "Only the nearest neighbours are listed, so longer bonds may be left out. HSE06 often makes so wide a gap too narrow, by a few tenths of an eV or, in the widest, by over 2 eV, so levels may lie further from one edge or both than is given, and one just inside the true gap may be missed. The edges' error also passes into the formation energies of charged states, and of those with a shallow or localised carrier."], "on_the_method": {"known_error": "Twenty donors' levels were 0.15 eV from measured ones on average, but the seven deeper than 0.1 eV were 0.4 off and the worst 1.4; formation energies were 0.5 eV off for Schottky and Frenkel pairs, nearly all in halides, and a like calculation of neutral oxygen vacancies was 0.8 eV off."}}, "run_times": {"this_property": ["Our DFT code, r²SCAN single point (32 atoms, 3×3×3 k-mesh): 9 s on 4 vCPUs (Intel Xeon 6975P-C).", "Our DFT code, HSE06 single point with band energies (32 atoms, 3×3×3 k-mesh, bands at 1 k-point): 1.8 min on 16 vCPUs (AMD EPYC).", "Our DFT code, r²SCAN single point with band energies (32 atoms, 54 k-points, bands at 4 k-points): 10 s on 16 vCPUs (AMD EPYC).", "Our DFT code, r²SCAN DFPT Γ-point phonons, permittivity and Born charges with their ground state (32 atoms, 3×3×3 k-mesh, further k-points of its own for the field's response): 59 s on 16 vCPUs (AMD EPYC).", "pydefect, finite-size charge corrections, 21 runs: 2 to 4 s each on 4 vCPUs, summing to 58 s.", "Its runs, timed or not, include those on the perfect crystal, and any on an element, but not those behind its hull of competing phases."]}}